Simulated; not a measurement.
{"formula": "U2RuGa8", "space_group": "P4/mmm", "property": "altermagnetism and spin splitting", "method": {"name": "r²SCAN", "program": "dft", "known_error": "Its classing of a given order agreed with a second analysis for all 137 antiferromagnets in our tests, so it is as sure as the calculated order and structure."}, "notes": ["These values belong to the calculated collinear order, which may well not be the real one, and another order would have others.", "In the calculated order, spins are opposed in all of the U–U pairs at 4.28 Å and in none at 6.05 Å. The real crystal's pattern can be another.", "The values leave out spin–orbit coupling.", "The remaining notes are on the crystal's structure and ground state.", "A partly filled 5f shell has several states in r²SCAN, and a calculation can end in one that is up to 0.1 eV per atom above the lowest, with another gap and another ranking of the magnetic orders. In our tests, r²SCAN's volumes for metals with moments on uranium ran from 4% too small to 7% too large.", "The moments on uranium are the spins alone, without the orbital moment, which opposes the spin and is usually as large or larger. The real moments on uranium, and their order, may be quite different, and in many such metals they vanish.", "DFT can miss strong correlation in the 5f bands of uranium, so the real states at the Fermi level may be quite different.", "r²SCAN can give a metal moments that are too large, or that the real one lacks, and can choose the wrong order."], "values": {"is_altermagnet": false, "largest_spin_moment_within_a_sphere_μB": 2.21}, "structure": {"cell": {"a": 4.277, "c": 11.159}, "sites": [["U", "2g", 0, 0, 0.3082], ["Ru", "1a", 0, 0, 0], ["Ga", "2e", 0, 0.5, 0.5], ["Ga", "2h", 0.5, 0.5, 0.3065], ["Ga", "4i", 0, 0.5, 0.1204]], "relaxed_in": "r²SCAN", "starting_structure": "a measured one from the Crystallography Open Database"}, "ground_state": {"method": "r²SCAN", "program": "dft", "energy_above_hull_meV_per_atom": 0, "magnetic_order": "antiferromagnetic"}, "notes_on_the_results": {"notes": ["It isn't an altermagnet, since a translation takes one spin's atoms to the other's, which makes the two spins' bands the same at every k-point. None of the orders that were searched is one."]}}